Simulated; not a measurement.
{"formula": "HfMn4Al", "space_group": "F-43m", "property": "plasma frequency and Fermi velocity", "method": {"name": "r²SCAN", "program": "The DFT code and BoltzTraP2 26.3.1", "known_error": "In our tests on 28 metals, its plasma frequencies missed the measured ones by 13% in the median and were mostly too high, most of all in the magnets Fe and FeSn, at 1.7 and 2.6 times the measured."}, "notes": ["BoltzTraP2 interpolated the bands from 126 irreducible k-points. The sums over the Fermi surface are at 300 K, without spin–orbit coupling, averaged over magnetic domains. The plasma frequency is Drude's, unscreened. All electrons are taken to have one mean free path λ, which isn't calculated. Correlations that make electrons heavier are left out.", "These are the figures of the magnetic order that is given, and can change much with that order.", "The remaining notes are on the crystal's structure and ground state.", "r²SCAN can give a metal moments that are too large, or that the real one lacks, and can choose the wrong order."], "caution": "The crystal's structure or ground state is in some doubt; see the notes after the results.", "structure": {"cell": {"a": 7.009}, "sites": [["Hf", "4a", 0, 0, 0], ["Mn", "16e", 0.6234, 0.6234, 0.6234], ["Al", "4c", 0.25, 0.25, 0.25]], "relaxed_in": "r²SCAN", "starting_structure": "a calculated one from the Alexandria database"}, "values": {"plasma_frequency_eV": 1.99, "rms_fermi_velocity_1e5_m_per_s": 1.89, "resistivity_times_mean_free_path_1e-16_ohm_m2": 26.0}, "ground_state": {"method": "r²SCAN", "program": "dft", "energy_above_hull_meV_per_atom": 76, "magnetic_order": "antiferromagnetic"}, "notes_on_the_results": {"notes": ["On their own k-mesh, these sums have 0.61 states per eV and atom at the Fermi level.", "The remaining notes are on the crystal's structure and ground state.", "In its magnetic order, a distortion strains the crystal by up to 1.0% and shifts atoms by up to 0.03 Å, which is averaged out in the structure that is given."]}, "run_times": {"this_property": ["r²SCAN single point with band energies, 3 runs (12 atoms, 490 k-points, spin-polarised): from 17 s (bands at 60 k-points) to 68 s (bands at 320 k-points) on 16 vCPUs (AMD EPYC), summing to 1.9 min.", "BoltzTraP2, band interpolation and Boltzmann transport, 2 runs (12 atoms, 16 bands): 4 s (60 irreducible k-points) and 4 s (126 irreducible k-points) on 4 vCPUs (AMD EPYC).", "Together these used 32 vCPU-minutes."]}}